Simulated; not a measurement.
{"formula": "Na3Mn2CrTe6", "space_group": "C2/m", "property": "orbital make-up of the electronic states", "method": {"name": "r²SCAN+rVV10, with Löwdin's projections of the states", "program": "our DFT code", "known_error": "In our tests on 61 crystals, our DFT code and VASP agreed within 0.05 eV on a centre and 1 point on a share nine times in ten, but another choice of orbitals often changes a share by 10 to 60% of itself, and typically moves a centre by 0.1 eV, or by 0.3 for an early metal's d and 0.7 for a metal's p."}, "notes": ["Our DFT code projects the states on free atoms' orbitals, made orthogonal by Löwdin's method, and our own script averages over energy, so counts and shares are approximate.", "A shell's centre is the mean energy of the middle 80% of its filled states, over all its element's atoms, and its marks are the means around their 10% and 90% points. Its count includes its share of the bonds, so a formally empty shell has one too.", "Energies are from the Fermi level, and states are counted down to −12 eV, or −17 for Cr 3d, Te 5s and Te 5p. A shell may have gaps between its marks, so its centre is a mean and needn't be a level. Weight in a distant band can pull a mark far out, and the centre too.", "Densities of states are of both spins, and are converged to about 5%, except beside narrow peaks and in dips. Those at the Fermi level are averaged over about 0.1 eV, so beside a steep edge they take in its tail.", "The rest of the states lies in shells that aren't named, such as most elements' outer s, or in no orbital, as between the atoms. Most metals' empty p shells aren't projected on, so their neighbours' counts and shares take in part of that weight.", "These states are calculated without spin–orbit coupling, which would split Te 5p.", "The remaining notes are on the crystal's structure and ground state.", "r²SCAN+rVV10 can give a metal moments that are too large, or that the real one lacks, and can choose the wrong order."], "values": {"filled_shells": {"Mn 3d": {"electrons_per_atom": 5.4, "centre_eV": -3.5, "lower_mark_eV": -4.4, "upper_mark_eV": -1.8}, "Cr 3d": {"electrons_per_atom": 4.8, "centre_eV": -2.27, "lower_mark_eV": -4.1, "upper_mark_eV": -1.3}, "Te 5s": {"electrons_per_atom": 1.8, "centre_eV": -11.04, "lower_mark_eV": -11.8, "upper_mark_eV": -9.2}, "Te 5p": {"electrons_per_atom": 4.8, "centre_eV": -2.61, "lower_mark_eV": -4.4, "upper_mark_eV": -0.8}}, "states_at_the_fermi_level_per_eV_per_atom": 0.34, "mean_states_per_eV_per_atom_in_ranges_from_the_fermi_level": {"−1.5 to 0 eV": 0.44, "−0.3 to 0 eV": 0.35, "0 to 0.3 eV": 0.38, "0 to 1.5 eV": 0.27}, "shares_at_the_fermi_level_percent": {"Te 5p": 76, "Mn 3d": 14, "Cr 3d": 4, "Te 5s": 2, "the rest": 5}, "states_at_the_fermi_level_per_eV_per_atom_of_its_element": {"Mn 3d": 0.28, "Cr 3d": 0.18, "Te 5s": 0.012, "Te 5p": 0.52}}, "structure": {"cell": {"a": 7.033, "b": 12.182, "c": 7.755, "beta": 107.62}, "sites": [["Na", "2a", 0, 0, 0], ["Na", "4g", 0, 0.3303, 0], ["Mn", "4h", 0, 0.1662, 0.5], ["Cr", "2d", 0, 0.5, 0.5], ["Te", "4i", 0.2431, 0, 0.7075], ["Te", "8j", 0.2321, 0.3368, 0.7072]], "relaxed_in": "r²SCAN+rVV10", "starting_structure": "a calculated one from the Alexandria database"}, "ground_state": {"method": "r²SCAN+rVV10", "program": "our DFT code", "energy_above_hull_meV_per_atom": 25, "magnetic_order": "ferromagnetic"}, "notes_on_the_results": {"notes": ["Within 1.5 eV of the Fermi level the density of states, per eV and atom and averaged over about 0.1 eV, is highest (0.90) at the lower end of that range. Unaveraged, it is under 0.002, as in a gap or a very light band, from about +0.62 to +0.87 eV."]}, "run_times": {"this_property": ["Our DFT code, r²SCAN+rVV10 single point with density of states (12 atoms, 180 k-points, 1,089-point k-mesh for the density of states, spin-polarised): 9.4 min on 16 vCPUs (Intel Xeon)."]}}